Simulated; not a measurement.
{"formula": "CsSiTe3", "space_group": "Cc", "property": "relaxed structure and formation energy", "method": {"name": "r²SCAN+rVV10", "program": "dft", "known_error": "On compounds with a large volume per atom in our tests, it missed measured formation enthalpies by 0.06 eV per atom and volumes by 1.7% on average. Its competing phases and elements may have used one too. Put on one zero, their energies agreed within 0.13 meV per atom in nine of ten, but about one magnetic run in fifty ended in another state."}, "notes": ["A learned potential took the relaxation's first steps, and DFT finished it. No distortion of lower symmetry was looked for, except any that an order of spins or orbitals brings, so the crystal may be unstable against one.", "The values with spin–orbit coupling rest on a further run, with no atom moved. All the others leave it out.", "The hull is built from a list of measured and predicted phases of these elements, in the same method. Most of those were relaxed by a learned potential and then loosely by DFT, which in a few left the potential's cell as it was.", "A label such as Cs1 counts that element's sites, in the structure's order.", "The formation energy is relative to bcc Cs, diamond Si and trigonal Te.", "Our list of phases has no other structure of this formula, so none was compared.", "The gap in r²SCAN+rVV10 is typically 20 to 30% too narrow, by our tests.", "With spin–orbit coupling a gap in r²SCAN+rVV10 is usually too narrow, so it needn't be nearer the real one than the gap without."], "structure": {"cell": {"a": 8.299, "b": 14.002, "c": 13.377, "beta": 101.33}, "sites": [["Cs", "4a", 0, 0.0959, 0], ["Cs", "4a", 0.1007, 0.2513, 0.2678], ["Si", "4a", 0.0951, 0.4215, 0.7146], ["Si", "4a", 0.4532, 0.0553, 0.4697], ["Te", "4a", 0.1515, 0.266, 0.808], ["Te", "4a", 0.239, 0.3669, 0.0001], ["Te", "4a", 0.2545, 0.1512, 0.5376], ["Te", "4a", 0.3408, 0.477, 0.2209], ["Te", "4a", 0.3575, 0.005, 0.2823], ["Te", "4a", 0.4852, 0.118, 0.0296]], "relaxed_in": "r²SCAN+rVV10", "before_relaxation": {"source": "a calculated one from the Materials Project", "space_group": "Cc", "cell": {"a": 8.547, "b": 14.196, "c": 13.561, "beta": 100.64}, "sites": [["Cs", "4a", 0, 0.0915, 0], ["Cs", "4a", 0.0948, 0.2505, 0.2748], ["Si", "4a", 0.0924, 0.4235, 0.7188], ["Si", "4a", 0.4544, 0.0553, 0.4748], ["Te", "4a", 0.1514, 0.2705, 0.8117], ["Te", "4a", 0.2326, 0.3685, 0.0017], ["Te", "4a", 0.2621, 0.1514, 0.5417], ["Te", "4a", 0.3286, 0.4752, 0.2209], ["Te", "4a", 0.3631, 0.0054, 0.2903], ["Te", "4a", 0.4817, 0.1152, 0.0371]]}}, "values": {"formation_energy_eV_per_atom": -0.58, "energy_above_hull_meV_per_atom": 0, "cohesive_energy_eV_per_atom": 3.2, "band_gap_eV": 1.41, "gap_is_direct": true, "least_direct_gap_eV": 1.41, "density_g_per_cm3": 4.74, "volume_Å3_per_atom": 38.1, "magnetic_order": "none", "formation_energy_with_spin_orbit_eV_per_atom": -0.574, "band_gap_with_spin_orbit_eV": 1.28, "least_direct_gap_with_spin_orbit_eV": 1.28, "dimensions_of_bonding": 3, "is_polar": true, "nearest_neighbours_Å": {"Si–Te": 2.44, "Cs–Te": 3.84}, "neighbours": {"Cs1": "10 Te at 3.84 to 4.50 Å, 1 Cs at 4.13 Å and 1 Si at 4.40 Å [1 more Te at 4.76 Å]", "Cs2": "10 Te at 3.85 to 4.50 Å, 1 Cs at 4.13 Å and 4 Si at 4.50 to 4.78 Å [1 more Te at 5.01 Å]", "Si1 and Si2": "4 Te at 2.44 to 2.58 Å [SiTe₄ tetrahedron, angles 92 to 117°]", "Te1": "1 Si at 2.51 Å, 1 Te at 2.90 Å (Si–Te–Te 90°) and 3 Cs (1 at 3.88, 1 at 3.89 and 1 at 4.50 Å)", "Te2": "1 Si at 2.57 Å, 1 Te at 2.90 Å (Si–Te–Te 90°) and 3 Cs (1 at 3.87, 1 at 4.28 and 1 at 4.29 Å)", "Te3": "1 Si at 2.44 Å and 4 Cs at 3.85 to 4.16 Å", "Te4": "1 Si at 2.47 Å and 4 Cs (1 at 3.84, 2 at 3.85 and 1 at 4.39 Å)", "Te5 and Te6": "2 Si at 2.53 to 2.58 Å (95 to 97° apart) and 3 Cs at 3.98 to 4.50 Å"}, "shortest_distances_of_other_pairs_Å": {"Si–Si": 3.76}, "lowest_mixture_of_other_formulas": [{"formula": "Cs2Si2Te5", "space_group": "C2/c", "share_of_atoms": 0.9, "formation_energy_eV_per_atom": -0.623, "structure_is_by_analogy": true}, {"formula": "Te", "share_of_atoms": 0.1}], "energy_above_that_mixture_meV_per_atom": -19}, "measured": ["Measured on Cs2Si2Te6 (monoclinic): density 4.74 g/cm³ (calculated from X-ray cell)."], "notes_on_the_results": {"notes": ["Through its 4 Te, each Si shares corners with 2 Si (Si–Te–Si 95 to 97°). That count leaves out Cs.", "No moments survive from a start with parallel spins.", "The band gap is direct, at Γ."]}, "run_times": {"relaxation_and_ground_state": ["The learned potential PET-MAD, first guess at the structure, which DFT may not use (20 atoms): 11 s on 4 vCPUs (AMD EPYC).", "r²SCAN+rVV10 single point (20 atoms, 12 k-points, spin-polarised): 26 s on 16 vCPUs (AMD EPYC).", "r²SCAN+rVV10 single point (20 atoms, 8 k-points): 18 s on 4 vCPUs (AMD EPYC).", "r²SCAN+rVV10 relaxation, 2 runs (20 atoms): 30 s (12 k-points, 10 steps) and 33 s (63 k-points, 2 steps) on 16 vCPUs (AMD EPYC).", "r²SCAN+rVV10 single point with band energies, 2 runs (20 atoms, 12 k-points): 13 s (bands at 5 k-points) and 44 s (bands at 56 k-points) on 16 vCPUs (AMD EPYC).", "r²SCAN+rVV10+SOC single point with band energies, 2 runs (20 atoms, 8 k-points): 41 s (with a search for the band edges over many further k-points) and 44 s (bands at 10 k-points) on 16 vCPUs (AMD EPYC).", "Together these used 64 vCPU-minutes."]}}